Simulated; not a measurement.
{"formula": "Li4PdZrO6", "space_group": "C2", "property": "relaxed structure and formation energy", "method": {"name": "r²SCAN", "program": "dft", "known_error": "On oxides and halides in our tests, it missed measured formation enthalpies by 0.07 eV per atom and volumes by 1% on average. Its competing phases and elements may have used any of our builds. Put on one zero, their energies agreed within 0.13 meV per atom in nine of ten, but about one magnetic run in fifty ended in another state."}, "notes": ["A learned potential took the relaxation's first steps, and DFT finished it. No distortion of lower symmetry was looked for, except any that an order of spins or orbitals brings, so the crystal may be unstable against one.", "The hull is built from a list of measured and predicted phases of these elements, in the same method. Most of those were relaxed by a learned potential and then loosely by DFT, which in a few left the potential's cell as it was.", "In our tests the cohesive energies of 22 transition metals missed by 0.4 eV per atom on average, and a compound carries its elements' errors in proportion.", "A label such as Li1 counts that element's sites, in the structure's order.", "The formation energy is relative to bcc Li, fcc Pd (ferromagnetic in r²SCAN, unlike the real metal; the moments lower that metal by about 10 meV per Pd atom), ω-Zr (lower in r²SCAN than its usual form) and O₂ molecules.", "Our list of phases has no other structure of this formula, so none was compared.", "In our tests on compounds of Rh, Ir, Pd, Pt or Au with oxygen or a halogen, the gap in r²SCAN was typically 30 to 50% narrower than HSE06's, which may itself be too wide."], "values": {"formation_energy_eV_per_atom": -2.176, "energy_above_hull_meV_per_atom": 24, "cohesive_energy_eV_per_atom": 4.94, "band_gap_eV": 2.2, "gap_is_direct": false, "least_direct_gap_eV": 2.3, "density_g_per_cm3": 4.64, "volume_Å3_per_atom": 9.58, "magnetic_order": "none", "dimensions_of_bonding": 3, "is_polar": true, "nearest_neighbours_Å": {"Li–O": 2.01, "Pd–O": 2.02, "Zr–O": 2.1}, "neighbours": {"Li1": "6 O (2 at 2.01, 2 at 2.07 and 2 at 2.45 Å) [LiO₆ octahedron, uneven bonds, angles 81 to 100°]", "Li2, Li3 and Li4": "6 O at 2.06 to 2.25 Å [LiO₆ octahedron, angles 84 to 102°]", "Pd": "6 O (4 at 2.02 and 2 at 2.04 Å) [PdO₆ octahedron]", "Zr": "6 O at 2.10 Å [ZrO₆ octahedron, angles 84 to 93°]", "O1 and O2": "1 Pd at 2.02 to 2.04 Å, 4 Li at 2.06 to 2.45 Å and 1 Zr at 2.10 Å", "O3": "4 Li at 2.01 to 2.19 Å, 1 Pd at 2.02 Å and 1 Zr at 2.10 Å"}, "shortest_distances_of_other_pairs_Å": {"Li–Li": 2.74, "Li–Pd": 2.87, "Li–Zr": 2.99, "Pd–Zr": 3.0}, "lowest_mixture_of_other_formulas": [{"formula": "Li2PdO3", "space_group": "C2/m", "share_of_atoms": 0.5, "formation_energy_eV_per_atom": -1.443, "structure_is_from": "the Materials Project"}, {"formula": "Li2ZrO3", "space_group": "C2/c", "share_of_atoms": 0.5, "formation_energy_eV_per_atom": -2.957, "structure_is_from": "the Materials Project"}], "energy_above_that_mixture_meV_per_atom": 24}, "structure": {"cell": {"a": 5.182, "b": 9.052, "c": 5.169, "beta": 108.44}, "sites": [["Li", "2a", 0, 0, 0], ["Li", "2a", 0, 0.3028, 0], ["Li", "2a", 0, 0.6201, 0], ["Li", "2b", 0, 0.472, 0.5], ["Pd", "2b", 0, 0.1385, 0.5], ["Zr", "2b", 0, 0.8067, 0.5], ["O", "4c", 0.2304, 0.9772, 0.7404], ["O", "4c", 0.2377, 0.2949, 0.7365], ["O", "4c", 0.2447, 0.1429, 0.2635]], "relaxed_in": "r²SCAN", "before_relaxation": {"source": "a calculated one from the Open Quantum Materials Database", "space_group": "C2", "cell": {"a": 5.185, "b": 8.999, "c": 5.199, "beta": 109.05}, "sites": [["Li", "2a", 0, 0, 0], ["Li", "2a", 0, 0.3124, 0], ["Li", "2a", 0, 0.631, 0], ["Li", "2b", 0, 0.4792, 0.5], ["Pd", "2b", 0, 0.1462, 0.5], ["Zr", "2b", 0, 0.8138, 0.5], ["O", "4c", 0.2379, 0.9843, 0.7447], ["O", "4c", 0.2423, 0.3047, 0.7429], ["O", "4c", 0.2428, 0.1485, 0.2603]]}}, "notes_on_the_results": {"notes": ["Through their 6 O, Li1 to Li3 each share edges with 8 Li, 2 Pd and 2 Zr, and corners with 2 Li (Li–O–Li 173 to 177°), 2 Pd and 2 Zr. Through its 6 O, Li4 shares edges with 6 Li, 3 Pd and 3 Zr, and corners with 6 Li (Li–O–Li 173 to 177°). Through its 6 O, Pd shares edges with 9 Li and 3 Zr, and corners with 6 Li. Through its 6 O, Zr shares edges with 9 Li and 3 Pd, and corners with 6 Li.", "No moments survive from a start with parallel spins.", "The band gap is indirect, from a point near k = (0.48, 0, −0.53) to a point near k = (0.17, 1, 0.36). The least direct gap lies at the zone-boundary point k = (0, 1, 0.5). Here k is in the reciprocal axes of the conventional cell."]}, "run_times": {"relaxation_and_ground_state": ["The learned potential PET-MAD, first guess at the structure, which DFT may not use (12 atoms): 12 s on 4 vCPUs (AMD EPYC).", "r²SCAN single point, 2 runs (12 atoms): 15 s (100 k-points, spin-polarised) and 24 s (7×7×7 k-mesh) on 4 vCPUs (Intel Xeon).", "r²SCAN relaxation (12 atoms, 100 k-points, 5 steps): 13 s on 4 vCPUs (Intel Xeon).", "r²SCAN single point with band energies (12 atoms, 100 k-points, bands at 152 k-points): 5 s on 16 vCPUs (AMD EPYC).", "r²SCAN single point with band energies (12 atoms, 100 k-points, bands at 16 k-points): 13 s on 4 vCPUs (Intel Xeon).", "Together these used 6.5 vCPU-minutes."]}}